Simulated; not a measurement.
{"formula": "SnSb11", "space_group": "P3m1", "property": "relaxed structure and formation energy", "method": {"name": "r²SCAN+rVV10", "program": "dft", "known_error": "On layered crystals in our tests, it missed measured formation enthalpies by 0.08 eV per atom and volumes by 1.9% on average. Its competing phases and elements may have used any of our builds. Put on one zero, their energies agreed within 0.13 meV per atom in nine of ten, but about one magnetic run in fifty ended in another state."}, "notes": ["A learned potential took the relaxation's first steps, and DFT finished it. No distortion of lower symmetry was looked for, except any that an order of spins or orbitals brings, so the crystal may be unstable against one.", "The values with spin–orbit coupling rest on a further run, with no atom moved. All the others leave it out.", "The hull is built from a list of measured and predicted phases of these elements, in the same method. Most of those were relaxed by a learned potential and then loosely by DFT, which in a few left the potential's cell as it was.", "The states at the Fermi level are averaged over about 0.1 eV.", "A label such as Sb1 counts that element's sites, in the structure's order.", "The formation energy is relative to grey Sn and rhombohedral Sb.", "Our list of phases has no other structure of this formula, so none was compared."], "structure": {"cell": {"a": 4.291, "c": 22.891}, "sites": [["Sn", "1a", 0, 0, 0], ["Sb", "1a", 0, 0, 0.2324], ["Sb", "1a", 0, 0, 0.5006], ["Sb", "1a", 0, 0, 0.7346], ["Sb", "1b", "1/3", "2/3", 0.064], ["Sb", "1b", "1/3", "2/3", 0.3334], ["Sb", "1b", "1/3", "2/3", 0.5678], ["Sb", "1b", "1/3", "2/3", 0.8342], ["Sb", "1c", "2/3", "1/3", 0.1648], ["Sb", "1c", "2/3", "1/3", 0.4007], ["Sb", "1c", "2/3", "1/3", 0.6673], ["Sb", "1c", "2/3", "1/3", 0.9023]], "relaxed_in": "r²SCAN+rVV10", "before_relaxation": {"source": "a guess, made by putting other elements into another crystal's structure, and relaxing or resizing it with learned potentials", "space_group": "P3m1", "cell": {"a": 4.322, "c": 23.084}, "sites": [["Sn", "1a", 0, 0, 0], ["Sb", "1a", 0, 0, 0.2298], ["Sb", "1a", 0, 0, 0.4996], ["Sb", "1a", 0, 0, 0.7333], ["Sb", "1b", "1/3", "2/3", 0.0619], ["Sb", "1b", "1/3", "2/3", 0.3318], ["Sb", "1b", "1/3", "2/3", 0.5649], ["Sb", "1b", "1/3", "2/3", 0.8353], ["Sb", "1c", "2/3", "1/3", 0.1641], ["Sb", "1c", "2/3", "1/3", 0.3974], ["Sb", "1c", "2/3", "1/3", 0.6677], ["Sb", "1c", "2/3", "1/3", 0.9011]]}}, "values": {"formation_energy_eV_per_atom": 0.004, "energy_above_hull_meV_per_atom": 6, "cohesive_energy_eV_per_atom": 2.85, "band_gap_eV": 0.0, "states_at_fermi_level_per_eV_per_atom": 0.25, "unenhanced_sommerfeld_coefficient_mJ_per_K2_per_mol_of_atoms": 0.59, "density_g_per_cm3": 6.63, "volume_Å3_per_atom": 30.42, "magnetic_order": "none", "formation_energy_with_spin_orbit_eV_per_atom": 0.005, "band_gap_with_spin_orbit_eV": 0.0, "states_at_fermi_level_with_spin_orbit_per_eV_per_atom": 0.26, "dimensions_of_bonding": 2, "is_polar": true, "nearest_neighbours_Å": {"Sn–Sb": 2.88, "Sb–Sb": 2.92}, "neighbours": {"Sn": "6 Sb (3 at 2.88 and 3 at 3.34 Å) [octahedron, uneven bonds, angles 80 to 96°]", "Sb1, Sb2, Sb3, Sb5, Sb6, Sb7, Sb8, Sb9 and Sb10": "6 Sb (3 at 2.92 to 2.93 and 3 at 3.36 to 3.39 Å) [octahedron, uneven bonds, angles 79 to 95°]", "Sb4": "3 Sn at 2.88 Å and 3 Sb at 3.39 Å", "Sb11": "3 Sb at 2.93 Å and 3 Sn at 3.34 Å"}, "lowest_mixture_of_other_formulas": [{"formula": "Sb", "share_of_atoms": 0.833}, {"formula": "SnSb", "space_group": "C2/m", "share_of_atoms": 0.167, "formation_energy_eV_per_atom": -0.014, "structure_is_by_analogy": true}], "energy_above_that_mixture_meV_per_atom": 6}, "notes_on_the_results": {"notes": ["The strongest bonds, judged by their lengths, form layers, and the shortest contact between those is Sb–Sb at 3.36 Å.", "The relaxed crystal is itself among the listed phases, one built by analogy with a form of GeSb₄Te₇.", "No moments survive from a start with parallel spins."]}, "run_times": {"relaxation_and_ground_state": ["The learned potential PET-MAD, first guess at the structure, which DFT may not use (12 atoms): 12 s on 4 vCPUs (AMD EPYC).", "r²SCAN+rVV10 single point, 2 runs (12 atoms): 17 s (27 k-points, spin-polarised) and 22 s (144 k-points, light settings) on 4 vCPUs.", "r²SCAN+rVV10 single point (12 atoms, 144 k-points, spin-polarised, light settings): 11 s on 16 vCPUs (AMD EPYC).", "r²SCAN+rVV10 relaxation, 2 runs (12 atoms): 17 s (144 k-points, 8 steps) and 22 s (288 k-points, 5 steps) on 16 vCPUs (AMD EPYC).", "r²SCAN+rVV10 single point with band energies (12 atoms, 162 k-points, bands at 99 k-points): 20 s on 16 vCPUs (AMD EPYC).", "r²SCAN+rVV10 single point with density of states (12 atoms, 98 k-points, 784-point k-mesh for the density of states): 15 s on 16 vCPUs (AMD EPYC).", "r²SCAN+rVV10+SOC single point with density of states (12 atoms, 98 k-points, 784-point k-mesh for the density of states): 53 s on 16 vCPUs (AMD EPYC).", "Together these used 40 vCPU-minutes."]}}